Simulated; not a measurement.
{"formula": "CrTaS4", "space_group": "P2/m", "property": "magnetic ground state among collinear orders", "method": {"name": "r²SCAN+rVV10", "program": "dft", "known_error": "On metals of V to Ni other than oxides and halides in our tests, it told rightly whether a magnet has a net moment or is an antiferromagnet in 82 of 96, made strong magnets' net moments 14% too large on average, and gave moments to 13 of 22 that have no magnetic order. Its competing phases and elements may have used any of our builds. Put on one zero, their energies agreed within 0.13 meV per atom in nine of ten, but about one magnetic run in fifty ended in another state."}, "notes": ["The moments are spins alone, and a site's is that within a sphere whose radius is about 0.4 of its atom's shortest bond.", "The values with spin–orbit coupling rest on a further run, with no atom moved and the spins started along c. All the others leave it out.", "Plain r²SCAN's moments in the antiferromagnetic metals that we tested were about right where the measured ones are large, but 1 to 2 μB too high where those are about 2 μB or less. Plain r²SCAN also gives moments, small or large, to many metals that have no magnetic order."], "caution": "Some of these results are doubtful; see the notes after them.", "structure": {"cell": {"a": 5.83, "b": 3.44, "c": 6.241, "beta": 107.82}, "sites": [["Cr", "1a", 0, 0, 0], ["Ta", "1e", 0.5, 0.5, 0], ["S", "2m", 0.2507, 0, 0.7572], ["S", "2n", 0.2375, 0.5, 0.2344]], "relaxed_in": "r²SCAN+rVV10", "starting_structure": "a calculated one from the Alexandria database"}, "values": {"magnetic_order": "antiferromagnetic", "kind_of_order_is_decided_in_this_method": true, "net_moment_μB_per_formula_unit": 0.0, "site_moments_μB": {"Cr": [2.63, -2.63]}, "with_spin_orbit": {"sizes_of_spin_moments_μB": {"Cr": 2.63}}, "without_it_on_the_same_k_points": {"sizes_of_spin_moments_μB": {"Cr": 2.63}}, "list_of_orders": [{"order": "the ground state's order (spins opposed in none of the Cr–Cr pairs at 3.44 Å, all at 5.85 Å and all at 6.24 Å)", "energy_meV_per_magnetic_atom": -29}, {"order": "spins opposed in none of the Cr–Cr pairs at 3.44 Å, all at 5.85 Å and half at 6.24 Å", "energy_meV_per_magnetic_atom": -28}, {"order": "spins opposed in none of the Cr–Cr pairs at 3.44 Å, all at 5.85 Å and none at 6.24 Å", "energy_meV_per_magnetic_atom": -27}, {"order": "spins opposed in all of the Cr–Cr pairs at 3.44 Å, none at 5.85 Å and none at 6.24 Å", "energy_meV_per_magnetic_atom": -22}, {"order": "parallel spins", "energy_meV_per_magnetic_atom": 0}]}, "ground_state": {"method": "r²SCAN+rVV10", "program": "dft", "energy_above_hull_meV_per_atom": 12}, "notes_on_the_results": {"notes": ["By their coarse meshes of k-points, the list's energies can be several meV off.", "The crystal lies 12 meV per atom above another structure of this formula, one built by analogy in space group C2.", "Spins are parallel out to 3.44 Å, and opposed in all of the Cr–Cr pairs at 5.83 Å and in all at 6.24 Å. The spins form alternating (1 0 −1) layers, 4.9 Å apart.", "This is the lowest state found from 15 collinear starts. The list's distances and energies, per Cr, are from rougher runs with fewer k-points, on the structure relaxed from parallel spins. With the two compared states relaxed and with the full k-points, this state lies 29 meV per Cr below parallel spins. The list leaves out further states, from −20 up.", "The ground state's bands, in r²SCAN+rVV10, touch or overlap only slightly, and that functional can close a real gap."]}}